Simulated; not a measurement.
{"material": "amorphous Si₃N₄ on InGaAs₂", "family": "amorphous insulators on silicon, germanium and other cubic channels", "design": {"channel": "InGaAs2", "host": "Si", "guest": "Si", "share": 0.4, "nitrogen": 1}, "what": "one periodic stack of amorphous Si₃N₄ and InGaAs₂(001), with two interfaces", "formula": "Ga24In24As40N116Si81", "method": "A stack is periodic, with two abrupt interfaces on InGaAs₂(001), and has no native oxide, interlayer, hydrogen or fixed charge. Both of the channel's faces end in Ga and In. The insulator has just enough extra anions to take the electrons of the faces' cut bonds. The channel is an unstrained, ordered cell of eight atoms, and not a random alloy. The insulator was melted and quenched between the faces by the learned potential PET-MAD, with every mass set to 25 u, under restraints that keep the channel whole, its back bonds free of anions, the anions apart and the film unpolarised. Then r²SCAN relaxed it for up to about eight steps at one k-point, with the channel's inner planes held, and lined up the two sides by the potentials at their atoms. The insulator's edges are medians over 4 cells of the glass alone, which PET-MAD quenched and r²SCAN relaxed. They are from PBE0 with 1/ε∞ of exact exchange, in one snapshot of PET-MAD's zero-point and 300 K vibrations. The channel's edges are HSE06's at r²SCAN's lattice, with the valence edge raised as spin–orbit coupling raises r²SCAN's. The code is our DFT code, but for the channel's lattice and spin–orbit shift and the glass's ε∞, which are VASP's.", "check_against_measurements": {"summary": "This method failed its check, against internal photoemission from one group on 12 channels and photoemission from seven groups on silicon. Between channels, a change in the insulator's conduction edge over the channel's valence edge was 0.68 eV off (root mean square), where 0.5 was allowed and predicting no change gives 0.70. A change of insulator was 0.69 eV off for electrons, against 0.64, and 0.87 for holes, against 0.92. Without silica, both were about twice as far off as predicting no change. Against internal photoemission, the conduction edges of insulators other than silica lay 0.5 eV too low on silicon, on average, and 0.5 eV too high on germanium. Barriers for holes were 0.7 eV too high on average, and Al₂O₃'s and HfO₂'s on silicon 0.9 to 2.3 eV too high. Nine of the alloy channels weren't compared, SiGe among them. The channel's gap, which the barrier for electrons subtracts, is unchecked, as are the density, the permittivity and the bonds.", "properties": {}}, "caveats": ["The potential feels no long-range field, and it sets where the ions near the interface end up, and so the interface's dipole. Melting eight pairs again in r²SCAN moved their mean barriers by up to 0.7 eV, and the standard errors leave that out.", "A stack has a gap if r²SCAN gives it over 0.3 eV at its one k-point. The others are averaged in, and the mean is unsound if they are the majority.", "By our own rule, a cell is partly crystallised if its cations' strongest Bragg peak is over half a perfect crystal's. Glassy ones have 0.15 to 0.4 of it, and some lie between.", "The hybrid's gaps of these glasses can miss those of real films by about 2 eV either way. Silica's is 9.9 eV against a measured 8.9 (Afanas'ev and Stesmans, 2000)."], "this_stack": {"electron_barrier_ev": null, "hole_barrier_ev": null, "r2scan_gap_at_one_k_point_ev": 0.036}, "mean_of_all_stacks": {"electron_barrier_ev": null, "hole_barrier_ev": null, "percent_with_a_gap": 40.0}, "partly_crystallised": false, "strongest_bragg_peak_of_the_cations": 0.179, "mean_atom_of_the_channel_faces": {"bonds_to_insulator_anions": 1.875, "bonds_to_insulator_cations": 0.188, "bonds_along_the_face": 0.0, "share_with_under_four_bonds": 0.125}, "largest_force_left_ev_angstrom": 0.096, "quench_ps": 13.8, "structure_from_learned_potential": {"lattice_angstrom": [[11.782, 0.0, 0.0], [0.0, 11.782, 0.0], [0.0, 0.0, 33.539]], "sites_fractional": [["Ga", 0.9704, 0.9535, 0.4281], ["In", 0.2802, 0.2734, 0.4342], ["Ga", 0.035, 0.5081, 0.4409], ["In", 0.2858, 0.7233, 0.4561], ["Ga", 0.4959, 0.0232, 0.4364], ["In", 0.7301, 0.2199, 0.4446], ["Ga", 0.4909, 0.4793, 0.4211], ["In", 0.7236, 0.774, 0.4488], ["As", 0.1232, 0.376, 0.3949], ["As", 0.3891, 0.1362, 0.3894], ["As", 0.138, 0.86, 0.4016], ["As", 0.3909, 0.6356, 0.3925], ["As", 0.6387, 0.3692, 0.393], ["As", 0.8861, 0.1229, 0.3977], ["As", 0.6057, 0.8767, 0.3933], ["As", 0.8977, 0.638, 0.4015], ["Ga", 0.0004, 0.2481, 0.3517], ["In", 0.249, 0.9988, 0.3522], ["Ga", 0.0049, 0.7476, 0.3534], ["In", 0.2512, 0.5044, 0.3499], ["Ga", 0.5095, 0.2554, 0.3485], ["In", 0.7477, 0.9983, 0.3516], ["Ga", 0.5074, 0.7565, 0.3478], ["In", 0.7717, 0.516, 0.3531], ["As", 0.1151, 0.125, 0.3074], ["As", 0.385, 0.375, 0.3074], ["As", 0.1151, 0.625, 0.3074], ["As", 0.385, 0.875, 0.3074], ["As", 0.6151, 0.125, 0.3074], ["As", 0.885, 0.375, 0.3074], ["As", 0.6151, 0.625, 0.3074], ["As", 0.885, 0.875, 0.3074], ["Ga", 0.0, 0.0, 0.2635], ["In", 0.25, 0.25, 0.2635], ["Ga", 0.0, 0.5, 0.2635], ["In", 0.25, 0.75, 0.2635], ["Ga", 0.5, 0.0, 0.2635], ["In", 0.75, 0.25, 0.2635], ["Ga", 0.5, 0.5, 0.2635], ["In", 0.75, 0.75, 0.2635], ["As", 0.1151, 0.375, 0.2196], ["As", 0.385, 0.125, 0.2196], ["As", 0.1151, 0.875, 0.2196], ["As", 0.385, 0.625, 0.2196], ["As", 0.6151, 0.375, 0.2196], ["As", 0.885, 0.125, 0.2196], ["As", 0.6151, 0.875, 0.2196], ["As", 0.885, 0.625, 0.2196], ["Ga", 0.0, 0.25, 0.1756], ["In", 0.25, 0.0, 0.1756], ["Ga", 0.0, 0.75, 0.1756], ["In", 0.25, 0.5, 0.1756], ["Ga", 0.5, 0.25, 0.1756], ["In", 0.75, 0.0, 0.1756], ["Ga", 0.5, 0.75, 0.1756], ["In", 0.75, 0.5, 0.1756], ["As", 0.1151, 0.125, 0.1317], ["As", 0.385, 0.375, 0.1317], ["As", 0.1151, 0.625, 0.1317], ["As", 0.385, 0.875, 0.1317], ["As", 0.6151, 0.125, 0.1317], ["As", 0.885, 0.375, 0.1317], ["As", 0.6151, 0.625, 0.1317], ["As", 0.885, 0.875, 0.1317], ["Ga", 0.0036, 0.9988, 0.0858], ["In", 0.2536, 0.2454, 0.0879], ["Ga", 0.9993, 0.5065, 0.089], ["In", 0.2325, 0.7621, 0.0842], ["Ga", 0.5025, 0.9974, 0.0895], ["In", 0.7583, 0.2423, 0.0868], ["Ga", 0.4951, 0.5076, 0.0892], ["In", 0.742, 0.7592, 0.0851], ["As", 0.1273, 0.389, 0.0488], ["As", 0.4021, 0.1291, 0.0474], ["As", 0.1149, 0.8998, 0.0344], ["As", 0.3789, 0.633, 0.0463], ["As", 0.627, 0.3868, 0.0494], ["As", 0.8974, 0.1249, 0.0404], ["As", 0.618, 0.8997, 0.0404], ["As", 0.8907, 0.6372, 0.045], ["Ga", 0.999, 0.2902, 0.0052], ["In", 0.2968, 0.0419, 0.987], ["Ga", 0.9676, 0.7834, 0.9969], ["In", 0.299, 0.4656, 0.0043], ["Ga", 0.527, 0.2592, 0.006], ["In", 0.7765, 0.0087, 0.9867], ["Ga", 0.4664, 0.7949, 0.0051], ["In", 0.7677, 0.4951, 0.0051], ["N", 0.1787, 0.2054, 0.7869], ["Si", 0.9016, 0.1374, 0.9039], ["N", 0.0566, 0.111, 0.9063], ["N", 0.7164, 0.8705, 0.7665], ["N", 0.7845, 0.8637, 0.6797], ["Si", 0.138, 0.9147, 0.7136], ["N", 0.7417, 0.6339, 0.4866], ["Si", 0.4864, 0.9044, 0.5091], ["Si", 0.8263, 0.3959, 0.668], ["Si", 0.1389, 0.0088, 0.8822], ["Si", 0.6587, 0.2829, 0.6208], ["N", 0.5102, 0.747, 0.7893], ["N", 0.9897, 0.8826, 0.5433], ["Si", 0.4714, 0.11, 0.7716], ["Si", 0.3088, 0.7419, 0.7186], ["N", 0.9571, 0.0695, 0.799], ["Si", 0.7132, 0.8148, 0.7189], ["N", 0.873, 0.4845, 0.6278], ["N", 0.9976, 0.1651, 0.7369], ["N", 0.1375, 0.5321, 0.5625], ["N", 0.7794, 0.0777, 0.7361], ["Si", 0.6715, 0.2078, 0.8161], ["N", 0.3999, 0.3348, 0.9858], ["Si", 0.3531, 0.9718, 0.846], ["N", 0.4537, 0.5796, 0.9354], ["N", 0.8563, 0.0319, 0.8709], ["N", 0.3367, 0.6189, 0.7483], ["N", 0.1883, 0.9086, 0.9145], ["Si", 0.6929, 0.5466, 0.7298], ["Si", 0.8934, 0.3801, 0.9338], ["N", 0.6167, 0.8399, 0.6065], ["N", 0.5502, 0.252, 0.5292], ["N", 0.1677, 0.7704, 0.7079], ["N", 0.3299, 0.1858, 0.6521], ["Si", 0.1326, 0.8938, 0.5576], ["N", 0.1593, 0.3818, 0.6274], ["Si", 0.9217, 0.8588, 0.6641], ["Si", 0.6504, 0.158, 0.9175], ["Si", 0.3315, 0.0898, 0.6931], ["Si", 0.9368, 0.9692, 0.8343], ["N", 0.548, 0.198, 0.6095], ["N", 0.8922, 0.8568, 0.4618], ["Si", 0.2384, 0.2143, 0.8341], ["Si", 0.1092, 0.0222, 0.6502], ["N", 0.3469, 0.313, 0.8257], ["N", 0.5468, 0.1981, 0.9511], ["N", 0.375, 0.8656, 0.7366], ["Si", 0.4789, 0.4896, 0.8947], ["Si", 0.8422, 0.4385, 0.5817], ["N", 0.7984, 0.2545, 0.7911], ["N", 0.0911, 0.7499, 0.7937], ["Si", 0.9336, 0.3366, 0.511], ["N", 0.3469, 0.3976, 0.5319], ["Si", 0.319, 0.3769, 0.8706], ["N", 0.9569, 0.1061, 0.5651], ["Si", 0.6887, 0.0114, 0.765], ["N", 0.6845, 0.0634, 0.8135], ["N", 0.3312, 0.4951, 0.6707], ["N", 0.0764, 0.9271, 0.8442], ["Si", 0.6741, 0.3264, 0.5333], ["Si", 0.8673, 0.5734, 0.5031], ["Si", 0.3129, 0.5889, 0.9184], ["N", 0.4048, 0.4183, 0.4631], ["N", 0.3822, 0.718, 0.6757], ["N", 0.983, 0.5005, 0.9222], ["Si", 0.0369, 0.2346, 0.6961], ["Si", 0.2969, 0.0697, 0.5075], ["N", 0.0903, 0.5338, 0.6991], ["Si", 0.4644, 0.6135, 0.7744], ["Si", 0.7453, 0.8423, 0.6299], ["Si", 0.6612, 0.5187, 0.8217], ["Si", 0.1333, 0.769, 0.9162], ["N", 0.0963, 0.9546, 0.6039], ["N", 0.2875, 0.1706, 0.9396], ["Si", 0.5219, 0.6896, 0.6873], ["Si", 0.9439, 0.8131, 0.5043], ["Si", 0.081, 0.1476, 0.5382], ["N", 0.7944, 0.2729, 0.5091], ["N", 0.9375, 0.4569, 0.4826], ["N", 0.5063, 0.496, 0.8027], ["N", 0.1959, 0.2957, 0.8771], ["N", 0.2711, 0.7231, 0.9196], ["Si", 0.9564, 0.97, 0.5832], ["N", 0.9607, 0.3751, 0.5614], ["N", 0.4207, 0.9041, 0.8871], ["N", 0.5776, 0.818, 0.6987], ["Si", 0.2642, 0.2631, 0.7458], ["Si", 0.493, 0.9309, 0.7108], ["N", 0.0815, 0.3075, 0.9514], ["N", 0.1806, 0.5681, 0.4809], ["Si", 0.022, 0.7652, 0.8352], ["N", 0.6054, 0.7936, 0.9297], ["N", 0.0809, 0.1667, 0.6513], ["N", 0.6068, 0.4456, 0.5121], ["N", 0.1663, 0.6269, 0.6379], ["N", 0.3528, 0.6332, 0.5919], ["Si", 0.3893, 0.6109, 0.6409], ["N", 0.6179, 0.0949, 0.4613], ["Si", 0.7748, 0.3421, 0.8752], ["N", 0.3639, 0.378, 0.7488], ["N", 0.9479, 0.3483, 0.6909], ["N", 0.5395, 0.2363, 0.7904], ["Si", 0.6638, 0.0074, 0.4987], ["N", 0.1703, 0.7457, 0.5533], ["Si", 0.1009, 0.3907, 0.5784], ["N", 0.3836, 0.9723, 0.4814], ["Si", 0.3811, 0.4984, 0.7195], ["N", 0.5639, 0.0134, 0.5398], ["N", 0.3421, 0.5218, 0.8735], ["N", 0.7113, 0.6842, 0.7398], ["Si", 0.4806, 0.3706, 0.5093], ["Si", 0.2065, 0.6418, 0.5893], ["N", 0.3841, 0.6321, 0.5063], ["Si", 0.9643, 0.6445, 0.9133], ["N", 0.3748, 0.8876, 0.971], ["Si", 0.4972, 0.1369, 0.5608], ["N", 0.0311, 0.7242, 0.9496], ["N", 0.5306, 0.568, 0.7221], ["N", 0.2514, 0.0754, 0.856], ["Si", 0.0793, 0.0994, 0.7722], ["N", 0.432, 0.3493, 0.902], ["Si", 0.7147, 0.0036, 0.8584], ["N", 0.6185, 0.0308, 0.8958], ["N", 0.8248, 0.8359, 0.9725], ["Si", 0.2031, 0.2552, 0.6521], ["N", 0.6743, 0.2385, 0.869], ["Si", 0.7418, 0.7546, 0.9445], ["Si", 0.4114, 0.2607, 0.9424], ["N", 0.444, 0.8259, 0.5495], ["Si", 0.621, 0.6855, 0.6064], ["N", 0.44, 0.0214, 0.5974], ["Si", 0.66, 0.7465, 0.784], ["Si", 0.8453, 0.6108, 0.6525], ["N", 0.2958, 0.858, 0.8182], ["Si", 0.3274, 0.8582, 0.9246], ["N", 0.6738, 0.8619, 0.8585], ["N", 0.055, 0.6984, 0.8782], ["N", 0.1709, 0.0173, 0.5289], ["N", 0.7224, 0.3454, 0.5811], ["Si", 0.5204, 0.9181, 0.5807], ["N", 0.9776, 0.6722, 0.5082], ["N", 0.7869, 0.1329, 0.939], ["N", 0.706, 0.4692, 0.7708], ["Si", 0.8703, 0.146, 0.7642], ["N", 0.4421, 0.0038, 0.8074], ["N", 0.7953, 0.5246, 0.6932], ["Si", 0.4495, 0.3592, 0.7922], ["Si", 0.825, 0.3998, 0.7886], ["Si", 0.5428, 0.6765, 0.9562], ["N", 0.7618, 0.426, 0.9177], ["N", 0.8114, 0.6757, 0.9002], ["N", 0.1786, 0.2865, 0.704], ["N", 0.9923, 0.2041, 0.501], ["N", 0.5393, 0.6205, 0.6417], ["Si", 0.1053, 0.4425, 0.938], ["N", 0.0228, 0.9415, 0.6824], ["N", 0.8696, 0.908, 0.6165], ["Si", 0.0892, 0.6733, 0.6801], ["Si", 0.3172, 0.5065, 0.4966], ["Si", 0.7097, 0.5544, 0.9099], ["Si", 0.6685, 0.5727, 0.5263], ["N", 0.3564, 0.1479, 0.7397], ["Si", 0.1601, 0.871, 0.8003], ["Si", 0.7714, 0.7558, 0.8533], ["N", 0.72, 0.3052, 0.663], ["N", 0.7944, 0.0265, 0.5139], ["N", 0.8992, 0.2823, 0.8939], ["Si", 0.9864, 0.4557, 0.7236], ["N", 0.2447, 0.1956, 0.4869], ["N", 0.2237, 0.5081, 0.9463], ["N", 0.954, 0.712, 0.6663], ["N", 0.1567, 0.2667, 0.5573], ["Si", 0.4123, 0.8661, 0.7865], ["N", 0.6827, 0.6158, 0.9578], ["N", 0.7795, 0.4362, 0.8369], ["N", 0.1404, 0.9674, 0.7613], ["N", 0.2197, 0.0023, 0.684], ["N", 0.6098, 0.8733, 0.4864], ["Si", 0.4506, 0.1103, 0.6352], ["Si", 0.8712, 0.1369, 0.5233], ["Si", 0.4368, 0.6796, 0.5506], ["N", 0.756, 0.6933, 0.6246], ["N", 0.8783, 0.3697, 0.9834], ["Si", 0.1111, 0.6274, 0.5239], ["Si", 0.1838, 0.4925, 0.6601], ["N", 0.3621, 0.1532, 0.5444], ["N", 0.6045, 0.5341, 0.8751], ["N", 0.5551, 0.0192, 0.7447], ["N", 0.7119, 0.6614, 0.821], ["N", 0.7998, 0.5347, 0.547], ["Si", 0.1588, 0.2173, 0.9203], ["N", 0.8883, 0.8244, 0.8353], ["Si", 0.2813, 0.2659, 0.5314], ["N", 0.9491, 0.4455, 0.7695], ["N", 0.453, 0.0267, 0.6766], ["N", 0.5791, 0.6385, 0.5599], ["Si", 0.5674, 0.895, 0.8948]]}, "structure_after_r2scan": {"lattice_angstrom": [[11.782, 0.0, 0.0], [0.0, 11.782, 0.0], [0.0, 0.0, 33.539]], "sites_fractional": [["Ga", 0.9597, 0.9519, 0.4301], ["In", 0.2716, 0.2647, 0.4339], ["Ga", 0.025, 0.5013, 0.4419], ["In", 0.2701, 0.7178, 0.4551], ["Ga", 0.4872, 0.0127, 0.4361], ["In", 0.718, 0.211, 0.4453], ["Ga", 0.4825, 0.4744, 0.4218], ["In", 0.7109, 0.7668, 0.4493], ["As", 0.1149, 0.3701, 0.3955], ["As", 0.3858, 0.132, 0.3893], ["As", 0.1287, 0.8567, 0.4029], ["As", 0.3851, 0.6332, 0.3932], ["As", 0.6319, 0.3638, 0.3942], ["As", 0.8799, 0.1216, 0.3983], ["As", 0.6011, 0.872, 0.393], ["As", 0.8909, 0.6329, 0.4021], ["Ga", 0.9966, 0.2453, 0.3515], ["In", 0.245, 0.9943, 0.353], ["Ga", 0.9998, 0.7423, 0.3538], ["In", 0.2457, 0.4987, 0.351], ["Ga", 0.5058, 0.2526, 0.3486], ["In", 0.7452, 0.996, 0.3519], ["Ga", 0.5027, 0.7519, 0.3477], ["In", 0.7652, 0.5103, 0.3539], ["As", 0.1151, 0.125, 0.3074], ["As", 0.385, 0.375, 0.3074], ["As", 0.1151, 0.625, 0.3074], ["As", 0.385, 0.875, 0.3074], ["As", 0.6151, 0.125, 0.3074], ["As", 0.885, 0.375, 0.3074], ["As", 0.6151, 0.625, 0.3074], ["As", 0.885, 0.875, 0.3074], ["Ga", 0.0, 0.0, 0.2635], ["In", 0.25, 0.25, 0.2635], ["Ga", 0.0, 0.5, 0.2635], ["In", 0.25, 0.75, 0.2635], ["Ga", 0.5, 0.0, 0.2635], ["In", 0.75, 0.25, 0.2635], ["Ga", 0.5, 0.5, 0.2635], ["In", 0.75, 0.75, 0.2635], ["As", 0.1151, 0.375, 0.2196], ["As", 0.385, 0.125, 0.2196], ["As", 0.1151, 0.875, 0.2196], ["As", 0.385, 0.625, 0.2196], ["As", 0.6151, 0.375, 0.2196], ["As", 0.885, 0.125, 0.2196], ["As", 0.6151, 0.875, 0.2196], ["As", 0.885, 0.625, 0.2196], ["Ga", 0.0, 0.25, 0.1756], ["In", 0.25, 0.0, 0.1756], ["Ga", 0.0, 0.75, 0.1756], ["In", 0.25, 0.5, 0.1756], ["Ga", 0.5, 0.25, 0.1756], ["In", 0.75, 0.0, 0.1756], ["Ga", 0.5, 0.75, 0.1756], ["In", 0.75, 0.5, 0.1756], ["As", 0.1151, 0.125, 0.1317], ["As", 0.385, 0.375, 0.1317], ["As", 0.1151, 0.625, 0.1317], ["As", 0.385, 0.875, 0.1317], ["As", 0.6151, 0.125, 0.1317], ["As", 0.885, 0.375, 0.1317], ["As", 0.6151, 0.625, 0.1317], ["As", 0.885, 0.875, 0.1317], ["Ga", 0.9998, 0.002, 0.0855], ["In", 0.249, 0.2495, 0.0883], ["Ga", 0.9961, 0.5079, 0.0889], ["In", 0.2294, 0.7668, 0.084], ["Ga", 0.4982, 0.0007, 0.0896], ["In", 0.7554, 0.2447, 0.0868], ["Ga", 0.4927, 0.5083, 0.0894], ["In", 0.7388, 0.7607, 0.0856], ["As", 0.1174, 0.3867, 0.0482], ["As", 0.3923, 0.1271, 0.0472], ["As", 0.107, 0.8988, 0.0333], ["As", 0.3734, 0.6302, 0.0455], ["As", 0.6176, 0.3837, 0.0493], ["As", 0.888, 0.1226, 0.0397], ["As", 0.609, 0.8972, 0.0398], ["As", 0.8826, 0.6356, 0.0451], ["Ga", 0.9856, 0.2868, 0.005], ["In", 0.2758, 0.037, 0.9888], ["Ga", 0.9525, 0.7797, 0.9963], ["In", 0.2861, 0.4628, 0.0036], ["Ga", 0.5152, 0.2556, 0.0064], ["In", 0.7605, 0.0053, 0.9869], ["Ga", 0.453, 0.7975, 0.0049], ["In", 0.7566, 0.4937, 0.0053], ["N", 0.1614, 0.1984, 0.787], ["Si", 0.8854, 0.1323, 0.9042], ["N", 0.0401, 0.1062, 0.9067], ["N", 0.6979, 0.8622, 0.766], ["N", 0.765, 0.8522, 0.6791], ["Si", 0.1181, 0.9051, 0.7135], ["N", 0.7263, 0.6242, 0.4865], ["Si", 0.4699, 0.8935, 0.5087], ["Si", 0.8058, 0.3865, 0.6679], ["Si", 0.122, 0.0039, 0.8824], ["Si", 0.6407, 0.2695, 0.6205], ["N", 0.4915, 0.7391, 0.789], ["N", 0.9727, 0.8706, 0.5435], ["Si", 0.4525, 0.1029, 0.7711], ["Si", 0.2886, 0.7327, 0.7187], ["N", 0.9399, 0.0635, 0.7995], ["Si", 0.6927, 0.8053, 0.7183], ["N", 0.8538, 0.473, 0.6274], ["N", 0.9796, 0.156, 0.7369], ["N", 0.1201, 0.5207, 0.5616], ["N", 0.7623, 0.0692, 0.737], ["Si", 0.6524, 0.2009, 0.8161], ["N", 0.3878, 0.3315, 0.986], ["Si", 0.3357, 0.9653, 0.8459], ["N", 0.4364, 0.5754, 0.936], ["N", 0.8392, 0.0258, 0.8715], ["N", 0.317, 0.6105, 0.7485], ["N", 0.1706, 0.9035, 0.9148], ["Si", 0.6714, 0.5383, 0.7292], ["Si", 0.8764, 0.3761, 0.9337], ["N", 0.5976, 0.829, 0.606], ["N", 0.5325, 0.2413, 0.529], ["N", 0.1475, 0.7607, 0.7077], ["N", 0.3095, 0.1755, 0.6515], ["Si", 0.1152, 0.8827, 0.5575], ["N", 0.1416, 0.3715, 0.6266], ["Si", 0.9026, 0.8475, 0.6636], ["Si", 0.635, 0.1526, 0.9176], ["Si", 0.3108, 0.0807, 0.693], ["Si", 0.9191, 0.9634, 0.8349], ["N", 0.5289, 0.1859, 0.6091], ["N", 0.8798, 0.8502, 0.4616], ["Si", 0.2216, 0.2085, 0.8341], ["Si", 0.0892, 0.0118, 0.65], ["N", 0.33, 0.3071, 0.8259], ["N", 0.5328, 0.1943, 0.9516], ["N", 0.3554, 0.857, 0.7366], ["Si", 0.4618, 0.4848, 0.8952], ["Si", 0.8246, 0.4256, 0.5812], ["N", 0.7785, 0.2472, 0.79], ["N", 0.0733, 0.7443, 0.7938], ["Si", 0.9172, 0.3243, 0.5105], ["N", 0.3288, 0.3861, 0.5301], ["Si", 0.302, 0.3716, 0.8706], ["N", 0.9414, 0.0958, 0.5652], ["Si", 0.669, 0.0021, 0.7655], ["N", 0.6666, 0.0561, 0.8137], ["N", 0.3129, 0.4856, 0.6704], ["N", 0.0589, 0.9209, 0.8445], ["Si", 0.6567, 0.3152, 0.533], ["Si", 0.8514, 0.561, 0.5025], ["Si", 0.2958, 0.5846, 0.9185], ["N", 0.3908, 0.409, 0.4619], ["N", 0.3615, 0.7077, 0.6757], ["N", 0.967, 0.4954, 0.922], ["Si", 0.0167, 0.2246, 0.6957], ["Si", 0.2794, 0.0574, 0.5062], ["N", 0.0738, 0.5234, 0.6986], ["Si", 0.4451, 0.6056, 0.7743], ["Si", 0.7266, 0.8311, 0.6291], ["Si", 0.643, 0.512, 0.8215], ["Si", 0.1164, 0.7638, 0.9163], ["N", 0.0782, 0.9432, 0.6038], ["N", 0.2718, 0.166, 0.9413], ["Si", 0.5017, 0.6809, 0.6872], ["Si", 0.9267, 0.8024, 0.5043], ["Si", 0.0643, 0.1356, 0.5376], ["N", 0.7774, 0.2607, 0.5091], ["N", 0.9223, 0.4449, 0.4819], ["N", 0.4884, 0.4889, 0.803], ["N", 0.1803, 0.2888, 0.8774], ["N", 0.2542, 0.7187, 0.9204], ["Si", 0.9381, 0.9593, 0.5828], ["N", 0.9432, 0.3628, 0.5609], ["N", 0.4031, 0.8993, 0.8874], ["N", 0.5572, 0.8095, 0.6985], ["Si", 0.2453, 0.2554, 0.7455], ["Si", 0.4728, 0.9222, 0.7107], ["N", 0.0686, 0.303, 0.952], ["N", 0.1639, 0.5585, 0.4797], ["Si", 0.005, 0.761, 0.8355], ["N", 0.5883, 0.7895, 0.9305], ["N", 0.0608, 0.1567, 0.6511], ["N", 0.5897, 0.4344, 0.5115], ["N", 0.1472, 0.6171, 0.6373], ["N", 0.3346, 0.6214, 0.5914], ["Si", 0.3707, 0.6012, 0.6406], ["N", 0.6093, 0.083, 0.4615], ["Si", 0.7583, 0.3363, 0.8752], ["N", 0.3449, 0.3699, 0.7487], ["N", 0.9283, 0.3392, 0.6911], ["N", 0.5209, 0.2288, 0.7901], ["Si", 0.6487, 0.9961, 0.4999], ["N", 0.1533, 0.7344, 0.5528], ["Si", 0.0834, 0.3793, 0.5775], ["N", 0.3679, 0.9601, 0.4802], ["Si", 0.3607, 0.4902, 0.7194], ["N", 0.5449, 0.0025, 0.5395], ["N", 0.3253, 0.5166, 0.874], ["N", 0.692, 0.6754, 0.7396], ["Si", 0.4637, 0.3593, 0.5085], ["Si", 0.1884, 0.6302, 0.5887], ["N", 0.3665, 0.6225, 0.5054], ["Si", 0.948, 0.639, 0.9132], ["N", 0.3586, 0.8843, 0.9714], ["Si", 0.4786, 0.1261, 0.5604], ["N", 0.0147, 0.7186, 0.9496], ["N", 0.5104, 0.5604, 0.7225], ["N", 0.2346, 0.0695, 0.8561], ["Si", 0.0625, 0.0917, 0.7723], ["N", 0.4147, 0.3441, 0.9024], ["Si", 0.6975, 0.9979, 0.859], ["N", 0.6006, 0.026, 0.8961], ["N", 0.8085, 0.8318, 0.9723], ["Si", 0.1829, 0.2453, 0.6517], ["N", 0.659, 0.2314, 0.869], ["Si", 0.7262, 0.7498, 0.9443], ["Si", 0.3969, 0.2548, 0.9426], ["N", 0.4262, 0.8145, 0.5489], ["Si", 0.602, 0.6747, 0.6059], ["N", 0.4187, 0.01, 0.5971], ["Si", 0.6416, 0.7381, 0.7837], ["Si", 0.8252, 0.5997, 0.6518], ["N", 0.2777, 0.8511, 0.8186], ["Si", 0.3099, 0.8539, 0.9249], ["N", 0.6565, 0.8559, 0.8597], ["N", 0.0382, 0.6937, 0.8782], ["N", 0.1542, 0.0051, 0.5284], ["N", 0.7045, 0.3328, 0.5809], ["Si", 0.5001, 0.9075, 0.5804], ["N", 0.9608, 0.661, 0.5073], ["N", 0.7712, 0.1273, 0.9393], ["N", 0.6877, 0.4632, 0.7706], ["Si", 0.8543, 0.139, 0.7649], ["N", 0.4231, 0.9968, 0.8067], ["N", 0.7683, 0.515, 0.6915], ["Si", 0.4316, 0.3524, 0.792], ["Si", 0.8062, 0.3932, 0.7878], ["Si", 0.5269, 0.6712, 0.9561], ["N", 0.7452, 0.4216, 0.9175], ["N", 0.7939, 0.6707, 0.9005], ["N", 0.1588, 0.2773, 0.7038], ["N", 0.9739, 0.1905, 0.5005], ["N", 0.5203, 0.6119, 0.6417], ["Si", 0.0887, 0.4383, 0.9385], ["N", 0.0031, 0.9307, 0.6822], ["N", 0.8507, 0.8981, 0.6162], ["Si", 0.07, 0.6631, 0.6795], ["Si", 0.3007, 0.4968, 0.4951], ["Si", 0.6922, 0.5493, 0.9102], ["Si", 0.6518, 0.5614, 0.5258], ["N", 0.3376, 0.1405, 0.7392], ["Si", 0.1428, 0.8647, 0.8003], ["Si", 0.7536, 0.7499, 0.8532], ["N", 0.7014, 0.2933, 0.6625], ["N", 0.7768, 0.0129, 0.5181], ["N", 0.8822, 0.277, 0.8942], ["Si", 0.9742, 0.443, 0.7238], ["N", 0.2266, 0.1829, 0.4853], ["N", 0.2071, 0.5039, 0.9466], ["N", 0.9342, 0.7002, 0.666], ["N", 0.1393, 0.2564, 0.5559], ["Si", 0.3938, 0.8577, 0.7865], ["N", 0.6663, 0.6114, 0.9585], ["N", 0.7606, 0.4278, 0.8363], ["N", 0.122, 0.9599, 0.7612], ["N", 0.199, 0.9933, 0.684], ["N", 0.5945, 0.8627, 0.4866], ["Si", 0.4293, 0.0995, 0.6346], ["Si", 0.8535, 0.1254, 0.5243], ["Si", 0.4188, 0.6682, 0.5501], ["N", 0.7372, 0.6825, 0.6237], ["N", 0.8645, 0.3669, 0.9836], ["Si", 0.0944, 0.6168, 0.5233], ["Si", 0.1662, 0.4825, 0.6593], ["N", 0.345, 0.1422, 0.5427], ["N", 0.5871, 0.5295, 0.8755], ["N", 0.5369, 0.0118, 0.7443], ["N", 0.6937, 0.6554, 0.8212], ["N", 0.7825, 0.5211, 0.5461], ["Si", 0.1433, 0.2122, 0.9207], ["N", 0.8706, 0.8188, 0.8355], ["Si", 0.2633, 0.2542, 0.5298], ["N", 0.931, 0.4377, 0.7691], ["N", 0.4324, 0.0177, 0.6764], ["N", 0.561, 0.6259, 0.5595], ["Si", 0.5494, 0.8905, 0.8952]]}, "definitions": "The barrier for holes is the channel's valence edge less the insulator's, and that for electrons is the insulator's conduction edge less the channel's. By our own rule, the glass's valence edge passes over one filled level for every 20 anions, which in oxides usually puts it 0.2 to 0.7 eV under the highest, and with nitrogen can put it further. Its conduction edge passes over up to as many empty levels that are spread over fewer than ten atoms.", "notes_on_the_results": {"why_null": "Most of this design's stacks have no gap, so charge can cross their interfaces and pin the line-up. The mean barriers are left null, as are those of each stack with no gap."}, "run_times": ["r²SCAN and HSE06 on the channel's crystal in our DFT code (8 atoms): 279 s on 16 vCPUs (AMD EPYC).", "melt, quench and vibrations of the glass with PET-MAD, 6 runs (133 atoms): 1,193 to 2,616 s each on 4 vCPUs (AMD EPYC, Intel Xeon).", "r²SCAN relaxation of the glass in our DFT code, 4 runs (133 atoms): 79 to 290 s each on 16 vCPUs (AMD EPYC, Intel Xeon).", "levels of the glass in our DFT code, once with HSE06 and twice with dielectric-dependent PBE0, 4 runs (133 atoms): 159 to 554 s each on 16 vCPUs (AMD EPYC).", "r²SCAN relaxation of the glass in our DFT code, with no result, 2 runs: 426 to 489 s each on 16 vCPUs (AMD EPYC, Intel Xeon).", "melt and quench of the insulator on the channel with PET-MAD, 10 runs (285 atoms): 1,355 to 1,627 s each on 16 vCPUs (AMD EPYC).", "r²SCAN relaxation of the stack in our DFT code, 10 runs (285 atoms): 301 to 610 s each on 16 vCPUs (AMD EPYC, Intel Xeon)."]}